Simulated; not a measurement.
{"formula": "Rb3LiCd2F9", "space_group": "P-3m1", "property": "relaxed structure and formation energy", "method": {"name": "r²SCAN", "program": "dft", "known_error": "On oxides and halides in our tests, it missed measured formation enthalpies by 0.07 eV per atom and volumes by 1% on average. Its competing phases and elements may have used any of our builds. Put on one zero, their energies agreed within 0.13 meV per atom in nine of ten, but about one magnetic run in fifty ended in another state."}, "notes": ["A learned potential took the relaxation's first steps, and DFT finished it. No distortion of lower symmetry was looked for, except any that an order of spins or orbitals brings, so the crystal may be unstable against one.", "The hull is built from a list of measured and predicted phases of these elements, in the same method. Most of those were relaxed by a learned potential and then loosely by DFT, which in a few left the potential's cell as it was.", "The states at the Fermi level are averaged over about 0.1 eV.", "A label such as Rb1 counts that element's sites, in the structure's order.", "The formation energy is relative to bcc Rb, bcc Li, hcp Cd and F₂ molecules.", "Our list of phases has no other structure of this formula, so none was compared.", "Without a U, r²SCAN can turn an insulating oxide or halide with moments into a metal.", "r²SCAN can give a metal moments that are too large, or that the real one lacks, and can choose the wrong order."], "caution": "Some of these results are doubtful; see the notes after them.", "values": {"formation_energy_eV_per_atom": -2.629, "energy_above_hull_meV_per_atom": 9, "cohesive_energy_eV_per_atom": 3.55, "band_gap_eV": 0.0, "states_at_fermi_level_per_eV_per_atom": 0.19, "unenhanced_sommerfeld_coefficient_mJ_per_K2_per_mol_of_atoms": 0.45, "density_g_per_cm3": 4.7, "volume_Å3_per_atom": 15.53, "magnetic_order": "ferromagnetic", "kind_of_order_is_decided_in_this_method": false, "net_moment_μB_per_formula_unit": 1.0, "dimensions_of_bonding": 3, "is_polar": false, "nearest_neighbours_Å": {"Li–F": 2.07, "Cd–F": 2.14, "Rb–F": 2.97}, "neighbours": {"Rb1": "12 F at 3.01 Å [RbF₁₂ cuboctahedron]", "Rb2": "12 F (3 at 2.97, 6 at 3.01 and 3 at 3.10 Å) [RbF₁₂ cuboctahedron]", "Li": "6 F at 2.07 Å [LiF₆ octahedron]", "Cd": "6 F (3 at 2.14 and 3 at 2.19 Å) [CdF₆ octahedron, angles 87 to 93°]", "F1": "2 Cd at 2.19 Å (180° apart) and 4 Rb (2 at 3.01 and 2 at 3.10 Å)", "F2": "1 Li at 2.07 Å, 1 Cd at 2.14 Å and 4 Rb (1 at 2.97 and 3 at 3.01 Å)"}, "shortest_distances_of_other_pairs_Å": {"Rb–Cd": 3.53, "Rb–Li": 3.66}, "lowest_mixture_of_other_formulas": [{"formula": "RbCdF3", "space_group": "Pm-3m", "share_of_atoms": 0.667, "formation_energy_eV_per_atom": -2.712, "structure_is_from": "the Materials Project"}, {"formula": "RbF2", "space_group": "I4/mmm", "share_of_atoms": 0.2, "formation_energy_eV_per_atom": -2.038, "structure_is_from": "Alexandria"}, {"formula": "LiF", "space_group": "Fm-3m", "share_of_atoms": 0.133, "formation_energy_eV_per_atom": -3.171, "structure_is_from": "the Materials Project"}], "energy_above_that_mixture_meV_per_atom": 9}, "structure": {"cell": {"a": 6.02, "c": 7.421}, "sites": [["Rb", "1a", 0, 0, 0], ["Rb", "2d", "1/3", "2/3", 0.3456], ["Li", "1b", 0, 0, 0.5], ["Cd", "2d", "1/3", "2/3", 0.8212], ["F", "3e", 0.5, 0, 0], ["F", "6i", 0.1612, 0.8388, 0.6638]], "relaxed_in": "r²SCAN", "before_relaxation": {"source": "a calculated one from the Alexandria database", "space_group": "P-3m1", "cell": {"a": 6.147, "c": 7.586}, "sites": [["Rb", "1a", 0, 0, 0], ["Rb", "2d", "1/3", "2/3", 0.3467], ["Li", "1b", 0, 0, 0.5], ["Cd", "2d", "1/3", "2/3", 0.822], ["F", "3e", 0.5, 0, 0], ["F", "6i", 0.162, 0.838, 0.6645]]}}, "notes_on_the_results": {"notes": ["Through its 6 F, Li shares corners with 6 Cd. Through its 6 F, Cd shares corners with 3 Li and 3 Cd (Cd–F–Cd 180°). That count leaves out Rb.", "The magnetic order is undecided, since a rougher run with opposed spins, which are slight within the atomic spheres, ended near or below parallel spins and wasn't followed up.", "Its Fermi level lies about 0.2 eV below a gap of about 5.2 eV, with 1 hole between them for every 15 atoms."]}, "run_times": {"relaxation_and_ground_state": ["The learned potential PET-MAD, first guess at the structure, which DFT may not use (15 atoms): 13 s on 4 vCPUs (AMD EPYC).", "r²SCAN single point, 5 runs (15 atoms): from 7 s (36 k-points, spin-polarised) to 18 s (144 k-points, spin-polarised, light settings) on 4 vCPUs, summing to 62 s.", "r²SCAN single point, 6 runs: from 5 s (15 atoms, 448 k-points) to 21 s (30 atoms, 72 k-points, spin-polarised, light settings) on 16 vCPUs, summing to 81 s.", "r²SCAN relaxation (15 atoms, 144 k-points, spin-polarised, 5 steps): 11 s on 16 vCPUs (AMD EPYC).", "r²SCAN single point with band energies, 2 runs (15 atoms, 448 k-points, spin-polarised): 14 s (bands at 18 k-points) and 35 s (bands at 117 k-points) on 16 vCPUs (Intel Xeon).", "Together these used 43 vCPU-minutes."]}}